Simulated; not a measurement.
{"formula": "ScNi4Rh", "space_group": "F-43m", "property": "Bader charges", "method": {"name": "r²SCAN, with Bader's analysis of the density", "program": "our DFT code", "known_error": "In our tests on over 100 crystals, our DFT code's and VASP's mean charges of an element differed by 0.01 e in the median, and by about 0.3 e at most, in perchlorates, where our DFT code's match a calculation with all the electrons."}, "notes": ["A Bader charge is not an oxidation state: in a salt it's usually smaller, and in an alloy it also counts how the atoms share the space.", "Our own script averages the atoms' charges, and gives any maximum of the density on a bond between two like atoms of a non-metal or metalloid to those atoms.", "Electrons between the atoms, as in an electride, count as an atom's unless the density has a maximum there.", "The remaining notes are on the crystal's structure and ground state.", "r²SCAN can give a metal moments that are too large, or that the real one lacks, and can choose the wrong order."], "caution": "The crystal's structure or ground state is in some doubt; see the notes after the results.", "values": {"mean_charges_e": {"Sc": 1.63, "Ni": -0.27, "Rh": -0.57}, "mean_basin_volumes_Å3": {"Sc": 9.7, "Ni": 11.9, "Rh": 17.6}}, "structure": {"cell": {"a": 6.692}, "sites": [["Sc", "4a", 0, 0, 0], ["Ni", "16e", 0.624, 0.624, 0.624], ["Rh", "4c", 0.25, 0.25, 0.25]], "relaxed_in": "r²SCAN", "starting_structure": "a calculated one from the Alexandria database"}, "ground_state": {"method": "r²SCAN", "program": "our DFT code", "energy_above_hull_meV_per_atom": 50, "magnetic_order": "ferromagnetic"}, "notes_on_the_results": {"notes": ["The remaining notes are on the crystal's structure and ground state.", "The ground state leaves out spin–orbit coupling, which is strong on Rh, and can change or remove the moments, and with them the order and any gap."]}, "run_times": {"this_property": ["Our DFT code, r²SCAN single point with Bader charges (6 atoms, 11×11×11 k-mesh, spin-polarised): 39 s on 4 vCPUs (AMD EPYC)."]}}